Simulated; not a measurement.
{"step": "Nb(CO)4* → Nb(CO)3* + CO*", "face": "NbSi₂(10-12)", "about": "Part of a network of reactions for the thermal atomic layer deposition of NbSi2 on itself. The slab was cut from the crystal at rev-vdW-DF2's lattice (a = 4.810, c = 6.607 Å), and is 7.6 Å thick, with its lowest 52% of atoms held and Si outermost. In rev-vdW-DF2 it had the lowest surface energy, by only 1 to 3%, of 24 endings of 6 low-index faces that aren't polar, each in its smallest cell, at chemical potentials midway between those of the film's equilibria with its two neighbouring solids. In rev-vdW-DF2's tests of this slab with Cl, CO and an adatom, a finer k-mesh than the energies' moved an energy of adsorption by up to 0.006 eV (0.5%), a wider cell (where the site was the same) by 0.01 eV (1.0%), and more held layers by 0.03 eV (2.5%), where the percentages are of those energies' mean size.", "method": "Plane-wave PAW DFT in our DFT code. rev-vdW-DF2 made the structures and vibrations, from starts that learned potentials proposed, and r²SCAN+rVV10, optB88-vdW and RPBE are single points on those structures. optB88-vdW is close kin to rev-vdW-DF2, so their agreement shows little, and RPBE has no dispersion, so it binds large fragments too weakly. A star marks what is adsorbed. Each fragment is alone in its cell on a clean face, where a film that grows is crowded and rough. Energies are electronic, with no zero-point energy unless they say so. The slab is Nb27Si60, with its lowest 45 atoms held, in a cell of 1.53 nm² by 25 Å, with a dipole correction. Its k-mesh is 2×2 shifted for structures and 3×3 shifted for energies, which are extrapolated from a Gaussian smearing of 0.2 eV. Each energy had a search for lower electronic states. rev-vdW-DF2's also tested for a magnet, and the other methods have spin only where it found one. Wavenumbers are with the slab held still, so by the reduced mass the stretch of a bond to one of its atoms is too low, by up to about half where that atom is much the lighter. Reactants and products are each at their lowest found, and apart, from runs that aren't among those timed here. Atoms count as bonded within 1.22 times the sum of their covalent radii plus 0.1 Å, and hollows of different stacking aren't told apart.", "search": "The learned potential PET-MAD began 18 scans and 40 guesses with the bonds half made, and refined the lowest, which it also tried at 24 other places. Another learned potential climbed from 32 copies of the lowest tops. DFT tried 4 of the lowest paths, and a lower one may exist. Moves between sites and conformers are taken to be faster than the step. One calculator jumped between all these structures, which is the likely cause of any warning on its trajectory's energy.", "known_errors": ["Against 15 barriers of small molecules on Ru, Rh, Ir and NiAl, derived from measurements (three are those of functionals that match molecular beams, one of them RPBE), the mean absolute error was 0.41 eV (46% of the mean size) in rev-vdW-DF2, 0.50 (55%) in r²SCAN+rVV10, 0.35 (39%) in optB88-vdW and 0.16 (18%) in RPBE. On average rev-vdW-DF2 put the 7 from the gas 0.56 eV (77%) too low, the 5 splittings on the surface 0.29 eV (31%) too low and the 3 recombinations 0.28 eV (22%) too high. In rev-vdW-DF2, 29 differences between them of over 0.2 eV (0.87 on average) were 58% off, and 86% had the right sign. So rev-vdW-DF2 missed our pass mark (0.2 eV and 25%, with differences under 50% off and 85% right in sign). RPBE met it. Trends between faces are barely tested. No measured case had a halogen, a precursor or a large ligand, or was on Mo or a silicide.", "In all 26 whole reactions that were checked against tabulated enthalpies (of metal halides, carbonyls and RuO₄), all four methods put the way from the gaseous precursor to the film too far uphill, by a mean 1.6 to 1.9 eV a molecule (47% to 57% of the mean size). Their spread doesn't show this error, and how it's shared among the steps is unknown.", "A random 162 steps were searched again on PET-MAD alone, about three times as hard and from another seed. In rev-vdW-DF2 its top was over 0.1 eV lower (about 14% of a typical barrier) in 24, and that much higher in 11. Only 10 of the lower ones were converged saddles that lead to the products, and those were at most 0.5 eV lower.", "As a test of the program alone, VASP made r²SCAN+rVV10 single points on the same structures for 1099 steps of smaller fragments without spin. Its barriers differed from our DFT code's by a mean 0.004 eV (0.6% of their mean size), and by at most 0.03."], "outcome": "The top is a saddle that was converged on DFT's forces, with a negative curvature along its mode. DFT relaxations from its two sides gave the structures before and after it. Those could stop at 0.05 eV/Å, so either may be a shelf and no true minimum.", "top_above_the_reactants_eV": {"rev-vdW-DF2": 0.61, "r²SCAN+rVV10": 0.65, "optB88-vdW": 0.63, "RPBE": 0.29, "range": "0.36 eV, 66% of their mean size (0.04 eV without RPBE)"}, "reaction_energy_eV": {"rev-vdW-DF2": -0.34, "r²SCAN+rVV10": -0.37, "optB88-vdW": -0.33, "RPBE": -0.79, "range": "0.46 eV, 101% of their mean size (0.04 eV without RPBE)", "signs": "agree"}, "rates": {"about": "By transition-state theory, at kT/h over the highest in free energy of the top and the two sides, with no tunnelling, diffusion or count of equivalent paths. Where two fragments meet, a constant is per site, and is to be multiplied by both coverages. The adsorbate's atoms vibrate harmonically on a rigid slab, with imaginary modes and those under 50 cm⁻¹ raised to that, which understates the entropy of what is loosely bound.", "°C": [200, 300, 400], "forward": {"rev-vdW-DF2_zero_point_change_to_the_top_eV": -0.03, "rev-vdW-DF2_prefactor_over_the_top_at_300_°C_per_s": "4.5e+13", "log10_rate_constant_per_s": {"rev-vdW-DF2": [7.3, 8.5, 9.3], "r²SCAN+rVV10": [7.0, 8.2, 9.1], "optB88-vdW": [7.1, 8.3, 9.2], "RPBE": [10.7, 11.3, 11.7], "range": [3.7, 3.1, 2.6], "range_without_RPBE": [0.3, 0.3, 0.2]}}, "backward": {"rev-vdW-DF2_zero_point_change_to_the_top_eV": -0.03, "rev-vdW-DF2_prefactor_over_the_top_at_300_°C_per_s": "1.7e+12", "log10_rate_constant_per_s": {"rev-vdW-DF2": [2.3, 4.1, 5.3], "r²SCAN+rVV10": [1.7, 3.6, 4.9], "optB88-vdW": [2.2, 4.0, 5.2], "RPBE": [1.0, 2.9, 4.3], "range": [1.3, 1.2, 1.0], "range_without_RPBE": [0.6, 0.5, 0.4]}}}, "in_rev-vdW-DF2": {"apart": {"Nb(CO)4*": "Nb to 2 Nb and 5 Si; C to 2 Nb and 1 Si; O to 2 Nb", "Nb(CO)3*": "Nb to 2 Nb and 5 Si", "CO*": "C to 1 Nb"}, "along_the_path": {"before": {"eV_against_the_top_on_the_structures_mesh": -0.14, "parting_Nb1–C2_Å": 2.1, "bonded": "Nb to 2 Nb and 4 Si"}, "top": {"eV_against_the_top_on_the_structures_mesh": 0.0, "parting_Nb1–C2_Å": 2.3, "bonded": "Nb to 2 Nb and 5 Si; C to 1 Nb and 1 Si"}, "after": {"eV_against_the_top_on_the_structures_mesh": -0.79, "parting_Nb1–C2_Å": 3.7, "bonded": "Nb to 2 Nb and 5 Si; C to 1 Nb"}}, "at_the_top": {"bonds_to_the_slab_Å": {"Nb1–Si(s)": [2.69, 2.71, 2.79, 2.88, 3.22], "Nb1–Nb(s)": [3.21, 3.48], "C2–Si(s)": [2.26], "C2–Nb(s)": [2.32]}, "own_bonds_Å": {"Nb1–C2": 2.3, "C2–O3": 1.19, "Nb1–C4": 2.12, "C4–O5": 1.16, "Nb1–C6": 2.1, "C6–O7": 1.15, "Nb1–C8": 2.11, "C8–O9": 1.15}, "bader_charge_e": -0.24, "bader_charges_e": {"Nb1": 1.35, "C2": 0.36, "O3": -1.06, "C4": 0.76, "O5": -1.1, "C6": 0.81, "O7": -1.09, "C8": 0.81, "O9": -1.09}, "work_function_eV": {"clean": 4.98, "with_it": 5.22}, "d_band_centre_of_the_bonded_atoms_when_clean_eV": 0.64, "largest_move_of_a_slab_atom_Å": 0.3, "wavenumbers_cm-1": "222i 35 47 48 68 74 80 97 108 127 158 176 318 341 358 364 382 404 415 424 451 477 483 1673 1937 1962 1994", "structure_Å": "Nb1 0.00 0.00 1.15; C2 -0.46 2.24 1.40; O3 -0.78 3.01 2.26; C4 0.69 -1.79 2.05; O5 1.11 -2.68 2.66; C6 1.27 0.77 2.64; O7 1.92 1.22 3.47; C8 -1.53 -0.13 2.60; O9 -2.34 -0.15 3.41; Si(s) -0.29 0.01 -1.53; Nb(s) 0.47 2.59 -0.69; Nb(s) -2.76 -0.98 -0.73; Si(s) 1.62 -1.57 -0.64; Si(s) 2.34 0.91 -0.07; Si(s) -1.09 -2.78 -0.05; Si(s) -1.99 1.40 -0.03"}}, "notes_on_the_results": {"doubts": ["Nb(CO)4* moves an atom of the slab by 1.3 Å, so it doesn't simply lie on the face as that was cut."]}, "run_times": ["a search for a fragment's poses with the learned potential PET-MAD (96 atoms): 1,259 s on 16 vCPUs (AMD EPYC).", "a search for a step's saddles with the learned potential PET-MAD (96 atoms): 985 s on 16 vCPUs (Intel Xeon).", "rev-vdW-DF2 search for a saddle and its ends in our DFT code, with the learned potential PET-MAD choosing the steps, 2 runs (96 atoms): 670 to 3,045 s each on 16 vCPUs (Intel Xeon).", "rev-vdW-DF2 relaxation of a slab in our DFT code (87 atoms): 33 s on 16 vCPUs (AMD EPYC).", "rev-vdW-DF2 single point on a slab in our DFT code, with a search for lower electronic states, 3 runs (87 to 96 atoms): 16 to 205 s each on 16 vCPUs (AMD EPYC).", "r²SCAN+rVV10 single point on a slab in our DFT code, with a search for lower electronic states, 2 runs (87 to 96 atoms): 89 to 126 s each on 16 vCPUs (AMD EPYC).", "optB88-vdW single point on a slab in our DFT code, with a search for lower electronic states, 2 runs (87 to 96 atoms): 48 to 108 s each on 16 vCPUs (AMD EPYC, Intel Xeon).", "RPBE single point on a slab in our DFT code, with a search for lower electronic states, 2 runs (87 to 96 atoms): 24 to 81 s each on 16 vCPUs (AMD EPYC, Intel Xeon).", "searches for saddles and their ends with a learned potential, and not DFT (96 atoms): 34 s on one shared H100.", "rev-vdW-DF2 force constants of an adsorbate by finite differences in our DFT code, 2 runs (96 atoms): 446 to 684 s each on 16 vCPUs (AMD EPYC, Intel Xeon)."]}